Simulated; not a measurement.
{"formula": "PbTe", "space_group": "Fm-3m", "property": "lattice thermal conductivity", "of": {"temperature_K": 300}, "method": {"name": "the phonons' Boltzmann equation with three-phonon, four-phonon and isotope scattering, and wave-like tunnelling between branches, on forces from r²SCAN+rVV10", "program": "The DFT code, phono3py 4.13 and FourPhonon 1.3, with our own scripts for the force constants", "known_error": "In our test of r²SCAN near 300 K on 7 crystals with such strongly damped phonons, it was typically a factor of 1.4 from the measured value, and mostly too low."}, "notes": ["The conductivity is a mean over directions, for the perfect lattice as it is at 0 K, whether or not that survives to this temperature.", "The force constants were fitted to the forces in 72 randomly displaced supercells, with Born charges found by perturbation theory with r²SCAN.", "The strongest bonds set the cubic forces' share, which says little of a loosely held atom.", "The carriers' medians are weighted by the heat that each mode carries, and that of the free path needn't be the product of the other two. These medians follow whichever modes still carry the heat, so more scattering can raise them.", "Branches are counted from the lowest at each wavevector.", "The phonons' mesh has 9,261 wavevectors, and a listed mode's share of the heat is that of all its equivalent wavevectors together. The modes nearest Γ also stand for the longer waves that the mesh misses, so their shares, and those of the lowest frequencies, depend on the mesh. The four-phonon rates are sampled at random, so the lifetime and share of a mode that is scattered mostly that way can be far off.", "Tunnelling between branches is in the conductivity, and is left out of the shares of the heat and of the medians.", "The grains' walls are taken to scatter every phonon.", "Wavevectors q are in the reciprocal axes of the conventional cell.", "The vibrations are calculated without spin–orbit coupling, which can shift them with such heavy atoms.", "The remaining notes are on the crystal's structure and ground state.", "The ground state's two gaps alone don't show whether spin–orbit coupling has inverted the bands.", "Without spin–orbit coupling, the gap in r²SCAN+rVV10 of a compound of Pb, Bi or Po can be far wider than the real one, as it is in PbTe and Bi₂Te₃.", "With spin–orbit coupling a gap in r²SCAN+rVV10 is usually too narrow, unless the bands are inverted, so it needn't be nearer the real one than the gap without."], "caution": "Some of these results are doubtful; see the notes after them.", "values": {"conductivity_W_per_m_K": 1.9, "isotopically_pure_conductivity_W_per_m_K": 1.9, "conductivity_in_100_nm_grains_W_per_m_K": 1.6, "frequency_below_which_heat_is_carried_in_100_nm_grains_cm-1": {"50%": 45, "90%": 87}, "percent_of_heat_by_the_lowest_three_branches_in_100_nm_grains": 73, "lattice_thermal_diffusivity_mm2_per_s": 1.5, "isochoric_heat_capacity_MJ_per_m3_K": 1.2, "heat_carriers": {"median_free_path_nm": 5.0, "median_speed_km_per_s": 1.5, "median_lifetime_ps": 3.2, "percent_of_heat_capacity_that_carries_half_the_heat": 13}, "frequency_below_which_heat_is_carried_cm-1": {"50%": 41, "90%": 86}, "percent_of_heat_by_frequency_cm-1": {"0 to 10": 4, "10 to 20": 12, "20 to 30": 13, "30 to 40": 18, "40 to 50": 15, "50 to 60": 7, "60 to 70": 7, "70 to 80": 9, "80 to 90": 9, "90 to 100": 5, "over 100": 2}, "percent_of_heat_by_branch": {"1": 28, "2": 21, "3": 27, "4": 10, "5": 10, "6": 5}, "modes_that_carry_the_most_heat": [{"branch": 3, "at": "q = (1/21, 1/21, 1/21)", "equivalent_wavevectors": 8, "frequency_cm-1": 12, "speed_km_per_s": 2.8, "lifetime_ps": 110, "percent_of_heat": 4.4}, {"branch": 1, "at": "q = (2/21, 0, 0)", "equivalent_wavevectors": 6, "frequency_cm-1": 6, "speed_km_per_s": 1.2, "lifetime_ps": 180, "percent_of_heat": 1.0}, {"branch": 2, "at": "q = (2/21, 0, 0)", "equivalent_wavevectors": 6, "frequency_cm-1": 6, "speed_km_per_s": 1.2, "lifetime_ps": 180, "percent_of_heat": 1.0}, {"branch": 3, "at": "q = (2/21, 2/21, 0)", "equivalent_wavevectors": 12, "frequency_cm-1": 21, "speed_km_per_s": 3.0, "lifetime_ps": 16, "percent_of_heat": 0.9}, {"branch": 2, "at": "q = (1/7, 1/21, 1/21)", "equivalent_wavevectors": 24, "frequency_cm-1": 13, "speed_km_per_s": 2.0, "lifetime_ps": 20, "percent_of_heat": 0.9}, {"branch": 3, "at": "q = (1/7, 1/21, 1/21)", "equivalent_wavevectors": 24, "frequency_cm-1": 27, "speed_km_per_s": 3.4, "lifetime_ps": 6.4, "percent_of_heat": 0.8}, {"branch": 1, "at": "q = (5/21, 1/7, 1/21)", "equivalent_wavevectors": 48, "frequency_cm-1": 18, "speed_km_per_s": 1.6, "lifetime_ps": 16, "percent_of_heat": 0.8}, {"branch": 1, "at": "q = (2/21, 2/21, 0)", "equivalent_wavevectors": 12, "frequency_cm-1": 9, "speed_km_per_s": 1.1, "lifetime_ps": 98, "percent_of_heat": 0.8}], "heat_capacity_weighted_anharmonic_linewidth_percent_of_frequency": 5.0, "cubic_forces_at_classical_thermal_displacements_percent_of_harmonic": 26, "four_phonon_percent_of_heat_carrying_phonons_scattering": 20, "tunnelling_percent_of_conductivity": 5}, "measured": ["The measured thermal conductivity of the lattice is 2.5 W/(m K), at 300 K (quoted by Toher et al., arXiv:1407.7789, 2014).", "Defects scatter too, so a real sample's value tends to lie below a perfect crystal's.", "Measured: thermal conductivity 2.3 W/(m K) (NaCl type, 298 K, approximate).", "Measured: thermal conductivity 2 W/(m K) (300 K).", "Measured: thermal conductivity 2.3 W/(m K) (300 K, lattice part)."], "structure": {"cell": {"a": 6.49}, "sites": [["Pb", "4a", 0, 0, 0], ["Te", "4b", 0.5, 0.5, 0.5]], "relaxed_in": "r²SCAN+rVV10", "starting_structure": "a calculated one from the Materials Project"}, "ground_state": {"method": "r²SCAN+rVV10", "program": "dft", "energy_above_hull_meV_per_atom": 0, "magnetic_order": "none"}, "notes_on_the_results": {"notes": ["The conductivity would be 35% higher without four-phonon scattering, and 10% lower in the relaxation-time approximation.", "Our own correction for the longest sound waves, which phono3py's mesh samples poorly, gives 4% of the conductivity.", "Tunnelling isn't calculated again for the mean values without four-phonon scattering, with one isotope of each element and in grains, but is held at 0.10 W/(m K).", "By the fitted force constants, the lowest optical mode at Γ is 39 cm⁻¹, with 62% of its kinetic energy on Te and 38% on Pb; and the lowest mode of the waves that double the cell, at X, is 26 cm⁻¹, moving the atoms mostly across the wavevector, with 85% of its kinetic energy on Pb and 15% on Te. Under 40 cm⁻¹ the fit can be off by tens of cm⁻¹, and can hide a weak instability.", "At 300 K its phonons are strongly damped. Heat then also shifts their frequencies, which is left out, and can change the value by a third or more.", "A separate calculation of its harmonic spectrum, by frozen waves, found no imaginary mode at its own wavevectors.", "The remaining notes are on the crystal's structure and ground state.", "The crystal's relaxation began in space group Pnma with 8 atoms in the primitive cell, and ended within 0.03 Å of the higher symmetry of space group Fm-3m."]}, "run_times": {"this_property": ["Drawing of randomly displaced supercells: 1 s on 4 vCPUs (AMD EPYC).", "r²SCAN+rVV10 single point, 76 runs: from 8 s (30 atoms, 8 k-points) to 31 s (30 atoms, 3×3×3 k-mesh) on 16 vCPUs (AMD EPYC), summing to 21 min.", "r²SCAN DFPT permittivity and Born charges with their ground state (2 atoms, 7×7×7 k-mesh, 11×11×11 k-mesh for the density and further k-points of its own for the field's response): 52 s on 4 vCPUs (AMD EPYC).", "phono3py and FourPhonon, phonon Boltzmann transport with three-phonon scattering and randomly sampled four-phonon processes, after a fit of force constants to given forces (2 atoms, 9,261 three-phonon q-points): 93 s on 16 vCPUs (Intel Xeon).", "Together these used 6.0 vCPU-hours."]}}